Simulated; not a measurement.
{"formula": "MgMnB4", "space_group": "P6/mmm", "property": "orbital make-up of the electronic states", "method": {"name": "r²SCAN, with Löwdin's projections of the states", "program": "our DFT code", "known_error": "In our tests on 61 crystals, our DFT code and VASP agreed within 0.05 eV on a centre and 1 point on a share nine times in ten, but another choice of orbitals often changes a share by 10 to 60% of itself, and typically moves a centre by 0.1 eV, or by 0.3 for an early metal's d and 0.7 for a metal's p."}, "notes": ["Our DFT code projects the states on free atoms' orbitals, made orthogonal by Löwdin's method, and our own script averages over energy, so counts and shares are approximate.", "A shell's centre is the mean energy of the middle 80% of its filled states, over all its element's atoms, and its marks are the means around their 10% and 90% points. Its count includes its share of the bonds, so a formally empty shell has one too.", "Energies are from the Fermi level, and states are counted down to −12 eV, or −17 for B 2p. A shell may have gaps between its marks, so its centre is a mean and needn't be a level. Weight in a distant band can pull a mark far out, and the centre too.", "Densities of states are of both spins, and are converged to about 5%, except beside narrow peaks and in dips. Those at the Fermi level are averaged over about 0.1 eV, so beside a steep edge they take in its tail.", "The rest of the states lies in shells that aren't named, such as most elements' outer s, or in no orbital, as between the atoms. Most metals' empty p shells aren't projected on, so their neighbours' counts and shares take in part of that weight.", "The remaining notes are on the crystal's structure and ground state.", "r²SCAN can give a metal moments that are too large, or that the real one lacks, and can choose the wrong order."], "caution": "The crystal's structure or ground state is in some doubt; see the notes after the results.", "values": {"filled_shells": {"Mn 3d": {"electrons_per_atom": 5.5, "centre_eV": -3.09, "lower_mark_eV": -6.1, "upper_mark_eV": -0.9}, "B 2p": {"electrons_per_atom": 2.8, "centre_eV": -4.8, "lower_mark_eV": -9.8, "upper_mark_eV": -1.4}}, "states_at_the_fermi_level_per_eV_per_atom": 0.27, "mean_states_per_eV_per_atom_in_ranges_from_the_fermi_level": {"−1.5 to 0 eV": 0.24, "−0.3 to 0 eV": 0.28, "0 to 0.3 eV": 0.22, "0 to 1.5 eV": 0.23}, "shares_at_the_fermi_level_percent": {"B 2p": 59, "Mn 3d": 35, "the rest": 6}, "states_at_the_fermi_level_per_eV_per_atom_of_its_element": {"Mn 3d": 0.57, "B 2p": 0.24}}, "structure": {"cell": {"a": 3.029, "c": 6.625}, "sites": [["Mg", "1a", 0, 0, 0], ["Mn", "1b", 0, 0, 0.5], ["B", "4h", "1/3", "2/3", 0.2665]], "relaxed_in": "r²SCAN", "starting_structure": "a calculated one from the Open Quantum Materials Database"}, "ground_state": {"method": "r²SCAN", "program": "our DFT code", "energy_above_hull_meV_per_atom": 46, "magnetic_order": "antiferromagnetic", "kind_of_order_is_decided_in_this_method": false}, "notes_on_the_results": {"notes": ["Within 1.5 eV of the Fermi level the density of states, per eV and atom and averaged over about 0.1 eV, is highest (0.32) at +0.40 eV. Within 1.5 eV of the Fermi level it is lowest (0.14) at +0.75 eV.", "The remaining notes are on the crystal's structure and ground state.", "The crystal lies 46 meV per atom above another structure of this formula, one from OQMD in space group Pbam.", "The magnetic order is undecided, since the lowest states are too close to rank with confidence."]}, "run_times": {"this_property": ["Our DFT code, r²SCAN single point with density of states (12 atoms, 507 k-points, 3,125-point k-mesh for the density of states, spin-polarised): 13 s on 16 vCPUs (Intel Xeon)."]}}